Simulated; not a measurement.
{"formula": "HfNiCuIn", "space_group": "F-43m", "property": "surface energy and work function", "of": {"face": "(1 0 0)", "terminations": ["half a plane of NiCu, with HfIn at 1.57 Å beneath it as cut", "half a plane of NiCu, with HfIn at 1.57 Å beneath it as cut"]}, "method": {"name": "r²SCAN on a slab", "program": "dft", "known_error": "In our r²SCAN tests, work functions were 0.2 eV too low on average and up to 0.7 (37 faces of 16 crystals), and five elements' mean surface energies within 21% of measurement; compounds' are untested."}, "notes": ["The slab has no spin, so any moment that Ni would take up at the face is left out.", "The surface stress is rough: in our test on one face of a metal, it went from 0.8 to 1.9 N/m with the mesh and the thickness.", "The cut leaves half of one plane on each side, and a face that ends in a whole plane can have very different values.", "The cut breaks 20.3 Ni–Cu (3.14 Å), 10.1 Cu–In (2.72 Å), 10.1 Hf–Cu (2.72 Å), 10.1 Hf–In (3.14 Å), 10.1 Hf–Ni (2.72 Å) and 10.1 Ni–In (2.72 Å) bonds per nm², for the two new faces together.", "The slab's two sides end in the same planes, but their atoms may lie differently, so its energy and stress are their means, and any pair of numbers has one for each.", "The slab is bare and stoichiometric. A learned potential (PET-OMat) chose its cut and starting positions, from which r²SCAN relaxed it, with its middle held. A reconstruction may have been missed, and no other thickness was tried.", "The values leave out spin–orbit coupling."], "structure": {"cell": {"a": 6.284}, "sites": [["Hf", "4a", 0, 0, 0], ["Ni", "4c", 0.25, 0.25, 0.25], ["Cu", "4d", 0.75, 0.75, 0.75], ["In", "4b", 0.5, 0.5, 0.5]], "relaxed_in": "r²SCAN", "starting_structure": "a calculated one from the Alexandria database", "slab": {"atoms": 40, "thickness_A": 15.7, "surface_cell": {"a": 4.44, "b": 8.89, "gamma": 90.0}}}, "values": {"mean_surface_energy_J_per_m2": 2.06, "work_function_eV": [4.35, 4.36], "mean_tensile_surface_stress_averaged_over_directions_N_per_m": 1.8, "outer_atoms_move_out_from_slab_middle_A": [{"Ni": -0.26, "Cu": -0.09}, {"Ni": -0.33, "Cu": -0.15}]}, "ground_state": {"method": "r²SCAN", "program": "dft", "energy_above_hull_meV_per_atom": 13, "magnetic_order": "none"}, "notes_on_the_results": {"notes": ["Another cut of this face gives 2.03 J/m², as the mean of its two sides.", "Another cut of this face gives 2.08 J/m²."]}, "run_times": {"this_property": ["The learned potential PET-OMat, first guess at the structure, which DFT may not use (4 atoms): 9 s on 4 vCPUs (AMD EPYC).", "The learned potential PET-OMat, screening and relaxations of candidate slabs, 3 runs (at most 112 atoms): from 20 s (1 face) to 72 s (8 faces) on 16 vCPUs, summing to 2.0 min.", "r²SCAN relaxation in a fixed cell, 6 runs (cell with vacuum): from 27 s (16 atoms, 81 k-points, 5 steps) to 2.0 min (28 atoms, 54 k-points, 5 steps) on 16 vCPUs, summing to 6.2 min.", "r²SCAN single point, 8 runs: from 9 s (16 atoms, 169 k-points, cell with vacuum) to 4.2 min (40 atoms, 91 k-points, cell with vacuum) on 16 vCPUs, summing to 11 min.", "r²SCAN single point, 4 runs: from 64 s (4 atoms, 3,042 k-points) to 2.2 min (4 atoms, 3,510 k-points) on 4 vCPUs (Intel Xeon), summing to 6.5 min.", "Together these used 5.5 vCPU-hours.", "These runs were for 6 cuts of its faces together."]}}